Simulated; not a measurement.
{"formula": "SrWO4", "space_group": "I4_1/a", "property": "point defect", "of": {"defect": "Cl on O's site"}, "method": {"name": "r²SCAN supercell at one k-point, searched from several starting structures in PBEsol, corrected for its size, and set against HSE06's band edges", "program": "VASP 6.6.1, with our DFT code for the band edges and the permittivity, and pydefect 0.10.1 for the correction", "known_error": "Twenty donors' levels were 0.15 eV from measured ones on average, but the seven deeper than 0.1 eV were 0.4 off and the worst 1.4; formation energies were 0.5 eV off for Schottky and Frenkel pairs, nearly all in halides, and a like calculation of neutral oxygen vacancies was 0.8 eV off."}, "notes": ["Charges from +1 to −1 were calculated, in a supercell of 60 atoms whose images lie 10.5 Å apart. There, at one k-point, VASP relaxed eight defect structures with PBEsol, and then, with r²SCAN, the best at each charge that the defect held. A relaxation stops, often at its first step in the second functional, once it is predicted to gain under 4 meV more in the first or 8 meV in the second, and that gain is counted. One that runs out of steps may have up to 50 meV left. The size correction (after Kumagai and Oba) uses a static permittivity of 7.6 to 9.2 by axis.", "The remaining notes are on the crystal's structure and ground state.", "In a wide-gap oxide of Ti, V, Nb, Ta, Mo or W, the gap in r²SCAN is typically 0 to 15% below the measured edge of absorption, by our tests."], "caution": "Some of these results are doubtful; see the notes after them.", "values": {"host_band_gap_eV": 6.05, "stable_charges": [1, 0], "transition_levels": [{"charges": "+1/0", "above_valence_band_eV": 3.97, "below_conduction_band_eV": 2.07}], "formation_energy_with_fermi_level_at_valence_band_top_eV": {"+1": -1.67, "0": 2.31, "-1": 8.75}, "formation_energy_with_fermi_level_in_mid_gap_eV": 1.36, "growth_for_these_energies": {"favours_the_defect": "most", "chemical_potentials_from_elements_at_0_K_eV": {"Cl": -1.89, "O": -3.12}, "in_equilibrium_with": ["solid SrCl₂ from the Materials Project", "solid WO₂ from the Materials Project"]}, "unpaired_electrons": {"+1": 0, "0": 1}, "capture_of_a_carrier": {"charge_before": 0, "captures": "hole", "zero_phonon_line_eV": 3.97, "relaxation_energy_eV": 0.79, "mean_phonon_energy_meV": 84, "huang_rhys_factor": 9.4, "classical_barrier_to_nonradiative_capture_eV": 3.21, "emission_peak_if_radiative_eV": 3.18, "emission_width_at_300_K_eV": 0.63}}, "structure": {"origin_choice": 2, "cell": {"a": 5.431, "c": 11.936}, "sites": [["Sr", "4a", 0, 0.25, 0.125], ["W", "4b", 0, 0.25, 0.625], ["O", "16f", 0.1411, 0.015, 0.7076]], "relaxed_in": "r²SCAN", "starting_structure": "a calculated one from the Materials Project"}, "ground_state": {"method": "r²SCAN", "program": "our DFT code", "energy_above_hull_meV_per_atom": 0, "magnetic_order": "none"}, "notes_on_the_results": {"notes": ["Aligned by the mean electrostatic potential, HSE06's valence-band top lies 0.72 eV below r²SCAN's, and its conduction-band bottom 0.44 eV above r²SCAN's, whose gap is 4.89 eV with the supercell's settings. These values leave out spin–orbit coupling, which narrows the ground state's gap by 0.05 eV. Unless it is said below, a deep level stays put while those edges move, so its depth changes by that edge's shift.", "No negative state was found to be stable in the gap (though the crossing (0/−1) lies only 0.40 eV inside the conduction band).", "At a charge of +1, it has 1 W at 2.34 Å and 2 Sr at 2.87 Å, where O had 1 W at 1.79 Å and 2 Sr at 2.58 to 2.62 Å, and one W atom has moved 0.7 Å away from the defect's site. At a charge of 0, with one unpaired electron and 78% of the atoms' spin on one W, it has 1 W at 2.36 Å and 2 Sr at 2.85 Å, where O had 1 W at 1.79 Å and 2 Sr at 2.58 to 2.62 Å, and one W atom has moved 0.7 Å away from the defect's site.", "At a charge of 0 the defect can capture a hole from the valence-band top, which frees 3.97 eV. The atoms then move, by 2.0 amu^½ Å in mass-weighted distance, and give 0.79 eV to phonons, so the emission peaks at 3.18 eV. Of that relaxation, 0.32 eV is the correction for the cell's size, mostly for the ions' polarisation beyond it. The motion and its forces are only those within the cell. By the forces that set off that motion, the phonons' mean energy is 84 meV, and so the Huang–Rhys factor is 9.4. That makes the band 0.61 eV wide at half its height in the cold, and 0.63 eV at 300 K. The two states' parabolas cross 3.2 eV up, which is the classical barrier to capture without light. Any error in HSE06's gap passes into these energies. Stiff modes rule the phonons' mean energy, so the Huang–Rhys factor is a lower bound. The hole is taken from its band's edge, though by this method it first traps itself in this crystal, by 0.54 eV, which would lower the zero-phonon line by as much. In our tests in GaN, this method's emission peaks were 0.15 to 0.9 eV too low.", "Cl₂ and O₂ are taken as no richer than at 1000 K and 1 bar, and all else is at 0 K. With the Fermi level less than 1.67 eV above the valence-band top its energy is below zero, so it would form until it had pushed the Fermi level back.", "At a charge of −1, where it isn't stable, the last carriers may be the band's own, which only so small a cell holds near the defect. Only the nearest neighbours are listed, so longer bonds may be left out. In such a compound of W, HSE06's gap may be too wide as well as too narrow, and the levels' depths err with it. The edges' error also passes into the formation energies of charged states, and of those with a shallow or localised carrier."]}, "run_times": {"this_property": ["Our DFT code, r²SCAN single point (12 atoms, 75 k-points): 4 s on 4 vCPUs (AMD EPYC).", "Our DFT code, HSE06 single point with band energies (12 atoms, 32 k-points, bands at 1 k-point): 25 s on 16 vCPUs (AMD EPYC).", "Our DFT code, r²SCAN single point with band energies (12 atoms, 128 k-points, bands at 4 k-points): 10 s on 4 vCPUs (Intel Xeon).", "Our DFT code, r²SCAN DFPT Γ-point phonons, permittivity and Born charges with their ground state (12 atoms, 75 k-points): 3.2 min on 16 vCPUs (AMD EPYC).", "pydefect, finite-size charge corrections, 9 runs: 2 to 3 s each on 4 vCPUs (AMD EPYC), summing to 21 s.", "Its runs, timed or not, include those on the perfect crystal, and any on an element, but not those behind its hull of competing phases."]}}